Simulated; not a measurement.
{"formula": "Ti3InN", "space_group": "Pm-3m", "property": "optical response and colour of a metal", "method": {"name": "r²SCAN", "program": "dft", "known_error": "In our tests on 21 metals, its reflectance near 633 nm missed the measured one by 4 percentage points in the median, but by 19 to 28 in copper, TiN and AuAl₂, and in an earlier test by 38 in VN."}, "notes": ["The spectrum is that of independent particles, without local fields or spin–orbit coupling. The free electrons' damping isn't calculated, but taken as 0.1 eV. The transitions between bands are smeared by 0.1 eV, and their lifetimes, which would smooth peaks and dips, are left out.", "A reflectance is a flat surface's at normal incidence, and the colour is that of its mirror reflection in daylight. They and ε are means over polarisations. The film is free-standing and has that mean ε, and the sunlight is AM1.5G. The sphere is far smaller than the wavelength, and a value for a range is a mean over photon energy. The dip is the lowest clear local minimum from 390 to 750 nm, and its place is only rough.", "These are the figures of the magnetic order that is given, and can change much with that order. The plasma energy and colour can be far off if the moments are false. Its magnetic order, with its orbitals, has less symmetry than the structure, and so adds to any difference between polarisations. Domains, or warmth, would average that part out.", "The lowest plasmon is taken as the first energy at which ε₁ rises through zero with an ε₂ under 2, or under 5 if that zero is sharp. The strongest peak of energy loss can lie far higher. Over 8 eV ε₁ often grazes zero, so the plasmon can be many eV wide, and another zero could have counted. Its energy hasn't been tested against measurement.", "The remaining notes are on the crystal's structure and ground state.", "A real form can lie above another if it is made at high pressure or temperature. DFT can also misrank two forms, as r²SCAN puts rutile above anatase, and hcp Co above bcc."], "caution": "The crystal's structure or ground state is in some doubt; see the notes after the results.", "values": {"unscreened_plasma_energy_of_free_electrons_eV": 0.97, "lowest_plasmon_eV": 15.57, "interband_onset_eV": null, "reflectance_percent": {"450 nm": 55, "550 nm": 52, "633 nm": 47, "650 nm": 46}, "permittivity_at_633_nm": {"ε1": 13, "ε2": 18}, "dip_in_reflectance": {"wavelength_nm": 710, "reflectance_percent": 45}, "interband_ε2": {"0.5 eV": 62, "0.75 eV": 44, "1 eV": 28, "1.25 eV": 22, "1.5 eV": 18, "2 eV": 19, "3 eV": 15, "5 eV": 7.8}, "colour_CIELAB": {"L*": 77, "a*": -2, "b*": -3, "C*": 4}, "sunlight_absorbed_by_an_opaque_piece_percent": 48, "daylight_through_a_10_nm_film_percent": 19, "width_of_hyperbolic_range_eV": null, "absorption_of_a_small_sphere_in_water_um2_per_um3": {"400 to 700 nm": 12, "700 to 1350 nm": 5.7}, "mean_interband_ε2_from_800_to_2500_nm": 32}, "structure": {"cell": {"a": 4.194}, "sites": [["Ti", "3c", 0, 0.5, 0.5], ["In", "1a", 0, 0, 0], ["N", "1b", 0.5, 0.5, 0.5]], "relaxed_in": "r²SCAN", "starting_structure": "a calculated one from the Materials Project"}, "ground_state": {"method": "r²SCAN", "program": "dft", "energy_above_hull_meV_per_atom": 28, "magnetic_order": "antiferromagnetic", "kind_of_order_is_decided_in_this_method": false}, "notes_on_the_results": {"notes": ["The DFT code found the electrons' ground state again for the spectrum, with its own PAW datasets, at the structure that an earlier build had relaxed. The spectrum's ε₁ includes, at each photon energy, the part from the empty bands above those that are summed, and from the atoms' cores where their datasets allow that.", "The mean ε₁ first rises through zero at 3.57 eV, but with an ε₂ of 10 that is too damped to count as a plasmon. The lowest zero that is sharp, or has little loss, is the plasmon at 15.57 eV.", "Up to 8 eV, the mean ε₂ of the transitions between bands has local peaks of 23 at 2.3 eV and 11 at 5.8 eV. It is already over 1 at 0.3 eV, the lowest energy that is looked at, so no onset is given. A clear window, in which it stays under 1 just above the plasmon, is looked for only where the plasmon lies under 5 eV.", "At 633 nm, depending on the polarisation, the reflectance runs from 46 to 49%, a contrast of 4 points by the unrounded values.", "The absorption of a small sphere of it in water has no strong, clear peak between 0.5 and 5 eV, but rises to 47 μm² per μm³ by 5 eV. The sphere's plasmon needs ε₁ near −3.5 and a small ε₂.", "From 0.42 eV to 0.96 eV, ε₁ is negative for one polarisation and positive for another, and that is the widest of several such stretches. But to count as hyperbolic it has to be larger in size than ε₂ in both, and no such range is 0.05 eV wide. Within that stretch it comes nearest at 0.52 eV, where ε is −9.7 + 62i along a and 34 + 48i along c.", "The order of its spins splits polarisations that the structure makes alike, so its contrast between polarisations and any hyperbolic range may owe something to that order, and aren't given as values.", "ε₁ only grazes zero at the plasmon of 15.57 eV, so a small change in ε₁ would remove that crossing. At energies just above the plasmon it stays under 0.02, and it turns negative again at 15.67 eV. Its widest positive stretch after that is from 17.20 eV to the spectrum's end, at 24.00 eV.", "The remaining notes are on the crystal's structure and ground state.", "The crystal lies 28 meV per atom above another structure of this formula, one from OQMD in space group Cmcm.", "DFT often gives a metal weak moments that the real one lacks, so this one's may not be real.", "In its magnetic order, a distortion strains the crystal by up to 2.8% and shifts atoms by up to 0.02 Å, which is averaged out in the structure that is given."]}, "run_times": {"this_property": ["r²SCAN single point with independent-particle optics (10 atoms, 864 k-points, 77 empty bands, k·p interpolation between the k-points, spin-polarised): 54 s on 16 vCPUs (Intel Xeon)."]}}